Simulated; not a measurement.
{"formula": "MgIn6Bi2", "space_group": "C2/c", "property": "electric field gradients and quadrupole couplings", "method": {"name": "r²SCAN+rVV10", "program": "dft", "known_error": "In our tests on 74 crystals, 83 quadrupole couplings of various elements lay typically 10% from the measured ones, and within 25% four times in five, though small ones can be far off."}, "notes": ["The gradients are for atoms at rest. Vzz is the tensor's principal value of largest size. A coupling is the size of eQVzz/h, for the isotope's tabulated quadrupole moment Q (Stone, IAEA, INDC(NDS)-0833, 2021, and for Bi arXiv:2503.19488). A site's number counts its element's sites in the structure's order. The gradients are calculated with harder PAW data than usual, which can change the gradients at elements other than Bi by about a tenth.", "Spin–orbit coupling is left out, which can move the gradients at and beside In and Bi. In our tests it moved some heavy elements' by next to nothing, and Bi's in Bi₂Se₃ by over half."], "caution": "Some of these results are doubtful; see the notes after them.", "structure": {"cell": {"a": 12.698, "b": 11.63, "c": 8.608, "beta": 129.79}, "sites": [["Mg", "4e", 0, 0.2247, 0.25], ["In", "8f", 0.0401, 0.3842, 0.971], ["In", "8f", 0.0874, 0.1025, 0.6613], ["In", "8f", 0.225, 0.1668, 0.1247], ["Bi", "8f", 0.2316, 0.4084, 0.4782]], "relaxed_in": "r²SCAN+rVV10", "starting_structure": "a calculated one from the Alexandria database"}, "values": {"sites": {"Mg": {"Vzz_1e21_V_per_m2": -1.18, "asymmetry": 0.93, "isotope": "25Mg", "quadrupole_coupling_size_MHz": 5.66, "highest_NQR_line_MHz": 1.51}, "In1": {"Vzz_1e21_V_per_m2": -5.98, "asymmetry": 0.64, "isotope": "115In", "quadrupole_coupling_size_MHz": 112, "highest_NQR_line_MHz": 18.0}, "In2": {"Vzz_1e21_V_per_m2": 4.1, "asymmetry": 0.54, "isotope": "115In", "quadrupole_coupling_size_MHz": 76.6, "highest_NQR_line_MHz": 12.4}, "In3": {"Vzz_1e21_V_per_m2": 4.42, "asymmetry": 0.86, "isotope": "115In", "quadrupole_coupling_size_MHz": 82.4, "highest_NQR_line_MHz": 12.9}, "Bi": {"Vzz_1e21_V_per_m2": -27.5, "asymmetry": 0.37, "Vzz_axis": "at 30° to its shortest bond (to Mg)", "isotope": "209Bi", "quadrupole_coupling_size_MHz": 280, "highest_NQR_line_MHz": 46.2}}}, "ground_state": {"method": "r²SCAN+rVV10", "program": "dft", "energy_above_hull_meV_per_atom": 65, "magnetic_order": "none"}, "notes_on_the_results": {"notes": ["By Löwdin's projections, Bi's p orbital along the axis of Vzz holds 1.26 electrons, and the two across it 1.06 each on average. These counts move charge from anions to cations, so they compare only between sites with like neighbours, and to about 0.03 electron. In our tests an imbalance of under 0.2 electron followed the gradient poorly.", "At Mg, In1, In2 and In3, a coarser mesh of k-points may change the gradient by up to a quarter, or by 0.04 × 10²¹ V/m² where it is small.", "Where the asymmetry is near 1, Vzz's sign and axis say little.", "The remaining notes are on the crystal's structure and ground state.", "The crystal's relaxation moved far from the starting structure."]}, "run_times": {"this_property": ["r²SCAN+rVV10 single point with electric field gradients, 2 runs (18 atoms, 800 eV cutoff): 2.1 min (180 k-points) and 3.2 min (448 k-points) on 16 vCPUs (Intel Xeon).", "r²SCAN+rVV10 single point (18 atoms, 180 k-points): 38 s on 16 vCPUs (Intel Xeon).", "Together these used 96 vCPU-minutes."]}}